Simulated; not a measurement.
{"formula": "InAlAs2", "space_group": "I-42d", "property": "core-level shift in X-ray photoemission", "of": {"line": "In 3d", "reference": "indium, in space group 139"}, "method": {"name": "r²SCAN without spin–orbit coupling, with a core electron taken out of one atom in a supercell of 64 atoms, and the valence electrons relaxed (ΔSCF). Our own script subtracts the reference crystal's result", "program": "VASP 6.6.1, with our DFT code and pydefect 0.10.1 for a charged supercell's images", "known_error": "In our tests on 31 lines of mostly covalent crystals with a gap and no oxygen or halogen, it missed the measured shifts by 0.3 eV on average, usually too high, and by about 0.9 in diamond, AlN and ZnS, while in ionic oxides most shifts were about 1 eV too high."}, "notes": ["The hole leaves the supercell charged. The screening part includes a correction of +0.18 eV for its periodic images, with the electrons' permittivity of 9.6 to 9.8 that our DFT code gives in r²SCAN.", "Counted from the valence band's top, as the known error's measurements of such crystals are too, a shift tells as much of that top as of the atom's charge. Counted from the Fermi level, as most spectra are, the line would lie higher by up to that top's real distance from the conduction band. The top is r²SCAN's, whose error differs between kinds of state, so a small shift between two crystals with unlike tops may be the functional's.", "A positive shift is a higher binding energy than the reference's. The initial-state part is from the level's depth in the ground state, and the screening part is positive where the hole is screened less well than in the reference. Satellites, vibrations and surfaces are left out.", "The level's depth is from the crystal's own cell, and the screening part from two runs of the supercell with the same settings, with the hole and without. There the hole's atom is a species of its own, and the others may have softer PAW files.", "The reference was calculated at its measured structure.", "The remaining notes are on the crystal's structure and ground state.", "The gap in r²SCAN+rVV10 is typically 20 to 30% too narrow, by our tests."], "values": {"binding_energy_from_the_valence_band_top_eV": 443.82, "binding_energy_shift_eV": -0.08, "initial_state_part_eV": -0.67, "screening_part_eV": 0.59, "counted_from": "the valence band's top", "reference_counted_from": "the Fermi level"}, "structure": {"cell": {"a": 5.871, "c": 11.689}, "sites": [["In", "4a", 0, 0, 0], ["Al", "4b", 0, 0, 0.5], ["As", "8d", 0.2761, 0.25, 0.125]], "relaxed_in": "r²SCAN+rVV10", "starting_structure": "a calculated one from the Alexandria database"}, "ground_state": {"method": "r²SCAN+rVV10", "program": "our DFT code", "energy_above_hull_meV_per_atom": 0, "magnetic_order": "none"}, "notes_on_the_results": {"notes": ["The remaining notes are on the crystal's structure and ground state.", "An estimate puts this formula's other structure higher. It rests on a stored DFT result in our DFT code's r²SCAN, shifted by a fit to the scale of our DFT code's r²SCAN+rVV10. Only the shift depends on a structure that a learned potential relaxed."]}, "run_times": {"this_property": ["Our DFT code, r²SCAN DFPT permittivity and Born charges with their ground state (8 atoms, 5×5×5 k-mesh, 8×8×8 k-mesh for the density and further k-points of its own for the field's response): 38 s on 16 vCPUs (AMD EPYC).", "pydefect, image-charge correction: 3 s on 4 vCPUs (Intel Xeon).", "Its runs, timed or not, include those on its reference."]}}